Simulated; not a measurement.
{"formula": "VMn3Co4", "space_group": "I4/mmm", "property": "Bader charges", "method": {"name": "r²SCAN, with Bader's analysis of the density", "program": "our DFT code", "known_error": "In our tests on over 100 crystals, our DFT code's and VASP's mean charges of an element differed by 0.01 e in the median, and by about 0.3 e at most, in perchlorates, where our DFT code's match a calculation with all the electrons."}, "notes": ["Sites are numbered by element in the order of the structure's list, and are given only where an element's atoms differ by 0.05 e or more.", "A Bader charge is not an oxidation state: in a salt it's usually smaller, and in an alloy it also counts how the atoms share the space.", "Our own script averages the atoms' charges, and gives any maximum of the density on a bond between two like atoms of a non-metal or metalloid to those atoms.", "Electrons between the atoms, as in an electride, count as an atom's unless the density has a maximum there.", "The remaining notes are on the crystal's structure and ground state.", "r²SCAN can give a metal moments that are too large, or that the real one lacks, and can choose the wrong order.", "r²SCAN's large moments on Mn made several metals' volumes over 5% too large in our tests."], "caution": "The crystal's structure or ground state is in some doubt; see the notes after the results.", "values": {"mean_charges_e": {"V": 1.04, "Mn": 0.43, "Co": -0.58}, "charges_of_unlike_sites_e": {"Mn1": 0.39, "Mn2": 0.45}, "mean_basin_volumes_Å3": {"V": 9.7, "Mn": 11.0, "Co": 13.0}}, "structure": {"cell": {"a": 4.054, "c": 11.516}, "sites": [["V", "2a", 0, 0, 0], ["Mn", "2b", 0, 0, 0.5], ["Mn", "4e", 0, 0, 0.2514], ["Co", "8g", 0, 0.5, 0.1221]], "relaxed_in": "r²SCAN", "starting_structure": "a calculated one from the Alexandria database"}, "ground_state": {"method": "r²SCAN", "program": "our DFT code", "energy_above_hull_meV_per_atom": 0, "magnetic_order": "ferrimagnetic"}, "notes_on_the_results": {"notes": ["The remaining notes are on the crystal's structure and ground state.", "The crystal's relaxation moved far from the starting structure."]}, "run_times": {"this_property": ["Our DFT code, r²SCAN single point with Bader charges (8 atoms, 864 k-points, spin-polarised): 80 s on 4 vCPUs (AMD EPYC)."]}}